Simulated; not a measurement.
{"formula": "Ba3AgZn2", "space_group": "P4/mmm", "property": "Bader charges", "method": {"name": "r²SCAN, with Bader's analysis of the density", "program": "our DFT code", "known_error": "In our tests on over 100 crystals, our DFT code's and VASP's mean charges of an element differed by 0.01 e in the median, and by about 0.3 e at most, in perchlorates, where our DFT code's match a calculation with all the electrons."}, "notes": ["A Bader charge is not an oxidation state: in a salt it's usually smaller, and in an alloy it also counts how the atoms share the space.", "Our own script averages the atoms' charges, and gives any maximum of the density on a bond between two like atoms of a non-metal or metalloid to those atoms.", "Electrons between the atoms, as in an electride, count as an atom's unless the density has a maximum there."], "structure": {"cell": {"a": 4.074, "c": 12.311}, "sites": [["Ba", "1a", 0, 0, 0], ["Ba", "2g", 0, 0, 0.3309], ["Ag", "1d", 0.5, 0.5, 0.5], ["Zn", "2h", 0.5, 0.5, 0.1653]], "relaxed_in": "r²SCAN", "starting_structure": "a calculated one from the Alexandria database"}, "values": {"mean_charges_e": {"Ba": 1.08, "Ag": -1.1, "Zn": -1.07}, "mean_basin_volumes_Å3": {"Ba": 31.0, "Ag": 38.3, "Zn": 36.5}}, "ground_state": {"method": "r²SCAN", "program": "our DFT code", "energy_above_hull_meV_per_atom": 37, "magnetic_order": "none"}, "run_times": {"this_property": ["Our DFT code, r²SCAN single point with Bader charges (6 atoms, 432 k-points): 14 s on 4 vCPUs (AMD EPYC)."]}}